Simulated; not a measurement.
{"formula": "Ba3CaTa2O9", "space_group": "P-3m1", "property": "elastic stiffness", "method": {"name": "r²SCAN, from the stresses under strains of about 1% with the atoms relaxed, at 0 K", "program": "dft", "known_error": "In our tests of r²SCAN on semiconductors and insulators without moments, the bulk modulus was typically 6% from the measured one (167 crystals), and the shear modulus 4%, mostly too high (57)."}, "notes": ["The constants are the independent ones, in Voigt's notation, with x along a and y in the plane of a and b.", "The first three moduli are a polycrystal's, as Hill's means of Reuss's and Voigt's bounds, and they give the sound speeds and the Debye temperature. The hydrostatic bulk modulus is a single crystal's, in the limit of zero pressure. The minimum conductivity is Cahill's estimate of what vibrations alone would carry in the same solid fully disordered, at high temperature, and isn't the crystal's.", "An elastically stable crystal can still have unstable vibrations.", "The values leave out spin–orbit coupling.", "The remaining notes are on the crystal's structure and ground state.", "In a wide-gap oxide of Ti, V, Nb, Ta, Mo or W, the gap in r²SCAN is typically 0 to 15% below the measured edge of absorption, by our tests."], "values": {"bulk_modulus_GPa": 136, "shear_modulus_GPa": 82.6, "young_modulus_GPa": 206, "poisson_ratio": 0.25, "elastically_stable": true, "elastic_constants_GPa": {"C11": 248, "C12": 81.1, "C13": 84.9, "C33": 229, "C44": 87.1, "C14": -10.0}, "density_g_per_cm3": 7.21, "hydrostatic_bulk_modulus_GPa": 136, "bulk_modulus_bounds_GPa": [136, 136], "shear_modulus_bounds_GPa": [82.0, 83.2], "universal_anisotropy_index": 0.08, "bulk_over_shear_modulus": 1.65, "young_moduli_along_x_y_z_GPa": [204, 204, 185], "linear_compressibilities_along_x_y_z_per_TPa": [2.36, 2.36, 2.62], "longitudinal_sound_speed_km_per_s": 5.84, "transverse_sound_speed_km_per_s": 3.38, "mean_sound_speed_km_per_s": 3.76, "debye_temperature_K": 456, "minimum_lattice_thermal_conductivity_W_per_m_K": 1.2}, "structure": {"cell": {"a": 5.908, "c": 7.298}, "sites": [["Ba", "1a", 0, 0, 0], ["Ba", "2d", "1/3", "2/3", 0.3324], ["Ca", "1b", 0, 0, 0.5], ["Ta", "2d", "1/3", "2/3", 0.8316], ["O", "3e", 0.5, 0, 0], ["O", "6i", 0.1772, 0.8228, 0.687]], "relaxed_in": "r²SCAN", "starting_structure": "a calculated one from the Materials Project"}, "ground_state": {"method": "r²SCAN", "program": "dft", "energy_above_hull_meV_per_atom": 0, "magnetic_order": "none"}, "run_times": {"this_property": ["r²SCAN relaxation in a fixed cell for the elastic constants, 5 runs (15 atoms, 100 k-points): from 8 s (1 step) to 20 s (6 steps) on 16 vCPUs (AMD EPYC), summing to 67 s."]}}